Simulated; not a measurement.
{"formula": "Fe7Al", "space_group": "I4/mmm", "property": "dilute substitutional solute", "of": {"solute": "Zn"}, "method": {"name": "r²SCAN supercell, relaxed in a fixed cell and corrected for its strain", "program": "dft", "known_error": "In pure non-magnetic metals, plain r²SCAN missed 22 measured heats of solution by 0.13 eV on average and up to 0.5, 32 changes of volume by 0.6 Å³ and up to 3.8, with transition metals' the worst, and 18 bindings with a vacancy by 0.07 eV and up to 0.2, and all three heats at saturation were 0.3 to 0.7 eV too high; no compound was checked; no magnet was checked in this functional."}, "notes": ["One atom of Zn took the place of one of Al or Fe in a ferromagnetic supercell of 72 atoms that repeats every 10.4 Å, and the atoms were relaxed in the fixed cell. Each of four unlike sites was calculated.", "An element's sites are numbered in the order in which the structure lists them.", "The remaining notes are on the crystal's structure and ground state.", "r²SCAN puts the magnetic metals Cr, Fe and Co too low in energy beside many of their compounds, so one that has been made can seem unstable, most of all where that element is among its competing phases.", "r²SCAN can give a metal moments that are too large, or that the real one lacks, and can choose the wrong order."], "values": {"replaces": "Al", "heat_of_solution_from_its_element_eV": 0.04, "chemical_potential_of_the_replaced_atom_for_that_heat_from_its_element_eV": -0.83, "heat_of_solution_at_saturation_eV": 0.09, "change_of_volume_Å3_per_solute_atom": -0.3}, "structure": {"cell": {"a": 4.067, "c": 11.473}, "sites": [["Fe", "2a", 0, 0, 0], ["Fe", "4e", 0, 0, 0.2523], ["Fe", "8g", 0, 0.5, 0.1286], ["Al", "2b", 0, 0, 0.5]], "relaxed_in": "r²SCAN", "starting_structure": "a calculated one from the Alexandria database"}, "ground_state": {"method": "r²SCAN", "program": "dft", "energy_above_hull_meV_per_atom": 5, "magnetic_order": "ferromagnetic"}, "notes_on_the_results": {"notes": ["Its heat of solution on Al is 0.04 eV, counted from hcp Zn (space group P6_3/mmc). That is for the growth of the host that favours the solute most, with a chemical potential, counted from the element at 0 K, of −0.83 eV for Al, in equilibrium with elemental Fe and solid Fe₅Al (structure by analogy). The heat would be 0.15 eV on Fe2, 0.31 eV on Fe3 and 0.45 eV on Fe1, in the growth that favours each. At saturation the heat on Al is 0.09 eV, with chemical potentials, counted from the elements at 0 K, of −0.04 eV for Zn and −0.83 eV for Al, in equilibrium with elemental Fe, solid Fe₅Al (structure by analogy) and solid Fe₄Zn₉ from the Materials Project. That heat depends on how stable solid Fe₅Al really is, for which only a predicted structure was used. The higher the heat at saturation, the less dissolves.", "With the Zn on Al, relaxing moves the nearest atoms: 14 Fe by under 0.01 Å on average. The Zn stays on the site, and as nearest neighbours has 14 Fe at 2.50 to 2.89 Å. By the cell's stress and the host's bulk modulus, each atom of Zn would shrink the crystal by 0.3 Å³, or 3% of a mean atom's volume. The Zn has next to no moment. It changes the crystal's net moment by +0.25 μB.", "On Fe2 the Zn would change the volume by +2.1 Å³, and has 13 Fe at 2.48 to 2.85 Å and 1 Al at 3.01 Å. On Fe3 it would change the volume by +1.6 Å³, and has 12 Fe at 2.49 to 2.94 Å and 2 Al at 2.55 Å. On Fe1 it would change the volume by +4.1 Å³, and has 10 Fe at 2.53 to 2.87 Å and 4 Al at 2.92 Å.", "No site between the atoms was calculated. Each cell was relaxed again after the Zn had been pushed 0.3 Å off its place, so that no symmetry could hold it. That gained no more than 0.02 eV. A lower form may still have been missed. Zero-point motion and the entropy of vibrations are left out."]}, "run_times": {"this_property": ["Choice of a supercell: 2 s on 16 vCPUs (AMD EPYC).", "r²SCAN single point (8 atoms, 1,728 k-points, spin-polarised): 38 s on 4 vCPUs (Intel Xeon 6975P-C).", "r²SCAN single point, 6 runs (spin-polarised): from 15 s (8 atoms, 1,728 k-points) to 8.9 min (72 atoms, 192 k-points) on 16 vCPUs, summing to 17 min.", "r²SCAN relaxation in a fixed cell, 12 runs (72 atoms, 3×3×3 k-mesh, spin-polarised): from 35 s (4 steps) to 9.0 min (5 steps) on 16 vCPUs, summing to 45 min.", "Together these used 17 vCPU-hours.", "Its runs, timed or not, include those on the perfect crystal, but not any shared ones behind its elements' energies and its competing phases."]}}